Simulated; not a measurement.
{"step": "Ir(acac)(CO)2* → Ir(acac)(CO)* + CO*", "covered_by": "NH*, 14 in the cell, or 7.7 a nm²", "abbreviations": {"acac": "acetylacetonate, C5H7O2"}, "face": "Ir(211)", "about": "Part of a network of reactions for the thermal atomic layer deposition of Ir on itself. The slab was cut from the crystal at rev-vdW-DF2's lattice (a = 3.859 Å), and is 8.5 Å thick, with its lowest 50% of atoms held. It has (111) terraces three atoms wide, between (100) steps. In rev-vdW-DF2's tests of this slab with Cl, CO and an adatom, a finer k-mesh than the energies' moved an energy of adsorption by up to 0.008 eV (0.4%), a wider cell (where the site was the same) by 0.009 eV (0.5%), and more held layers by 0.02 eV (1.2%), where the percentages are of those energies' mean size.", "method": "Plane-wave PAW DFT in our DFT code. rev-vdW-DF2 made the structures and vibrations, from starts that learned potentials proposed, and r²SCAN+rVV10, optB88-vdW and RPBE are single points on those structures. optB88-vdW is close kin to rev-vdW-DF2, so their agreement shows little. RPBE has no dispersion, so it binds large fragments too weakly, to the slab and to each other. A star marks what is adsorbed. Energies are electronic, with no zero-point energy unless they say so. PET-MAD ran with D3 dispersion. The slab is Ir120, with its lowest 60 atoms held, in a cell of 1.82 nm² by 27.5 Å, with a dipole correction. Its k-mesh is 2×2 shifted for structures and 2×2 shifted for energies, which are extrapolated from a Gaussian smearing of 0.2 eV. Each energy had a search for lower electronic states. rev-vdW-DF2's also tested for a magnet, and the other methods have spin only where it found one. In a bond or a structure the slab's atoms are marked (s) and the layer's (l), and z is from the slab's highest atom under the layer alone. Atoms count as bonded within 1.22 times the sum of their covalent radii plus 0.1 Å, and hollows of different stacking aren't told apart. Wavenumbers are with the slab held still, so by the reduced mass the stretch of a bond to one of its atoms is too low, by up to about half where that atom is much the lighter. The layer is held still too, so the stretch of a heavy atom's bond to one of its light atoms can be several times too low. The layer's copies are spectators, and whatever the equation names is added to them. Every structure has that same count, which stay whole on the slab but are arranged anew, and its energy is taken against the layer alone, as its own search arranged it, which needn't be the lowest way. What is added can squeeze the spectators into the rest of a small cell, which can cost more than on a wide face at this coverage. Only a metal atom that is added, bare or in a complex, may bond to spectators, and not if one of its ligands is their like. Any other bond to one counts as another species, and so as another step. Whether such a layer would form, or last at a process's temperature, isn't tested here. Each reactant and product is at its lowest found, in a cell of its own with the whole layer. But Ir(acac)(CO)2* was sought by landing the free molecule, so a lower form may lie behind a barrier. A path may pass through such a form, and the values still count from the given one.", "the_layer_alone_in_rev-vdW-DF2": {"copies_by_their_bonds": {"N to 2 Ir": 7, "N to 3 Ir": 7}}, "search": "The learned potential PET-MAD began 18 scans and 40 guesses with the bonds half made, tried tops in 80 further arrangements of the spectators, and refined the lowest. Another search began from a low pose of Ir(acac)(CO)2* that DFT had relaxed, and DFT also tried pulling that apart. DFT tried only the lowest few paths, and a lower one may exist. Moves between sites, of the spectators too, are taken to be faster than the step.", "known_errors": ["Against 15 barriers of small molecules on Ru, Rh, Ir and NiAl, derived from measurements (three are those of functionals that match molecular beams, one of them RPBE), the mean absolute error was 0.41 eV (46% of the mean size) in rev-vdW-DF2, 0.50 (55%) in r²SCAN+rVV10, 0.35 (39%) in optB88-vdW and 0.16 (18%) in RPBE. On average rev-vdW-DF2 put the 7 from the gas 0.56 eV (77%) too low, the 5 splittings on the surface 0.29 eV (31%) too low and the 3 recombinations 0.28 eV (22%) too high. In rev-vdW-DF2, 29 differences between them of over 0.2 eV (0.87 on average) were 58% off, and 86% had the right sign. So rev-vdW-DF2 missed our pass mark (0.2 eV and 25%, with differences under 50% off and 85% right in sign). RPBE met it. Trends between faces are barely tested. No measured case had a halogen, a precursor or a large ligand, or was on Mo or a silicide.", "In all 26 whole reactions that were checked against tabulated enthalpies (of metal halides, carbonyls and RuO₄), all four methods put the way from the gaseous precursor to the film too far uphill, by a mean 1.6 to 1.9 eV a molecule (47% to 57% of the mean size). Their spread doesn't show this error, and how it's shared among the steps is unknown.", "That check is of clean faces. Among spectators only two values were checked, water's binding among O on Ru and CO's barrier to burning among O on Rh (with 0.44 of a layer, against the measured 0.5), and the mean absolute error was 0.18 eV (20% of the mean size) in rev-vdW-DF2, 0.33 (37%) in r²SCAN+rVV10, 0.18 (21%) in optB88-vdW and 0.27 (30%) in RPBE. These are too few for a pass.", "A lower arrangement may exist. A fragment that is no step's reactant has seldom had such a start.", "Of 161 random states and tops on covered faces, a search twice as long from another seed found one lower by over 0.1 eV for 29 (18%), by 1.12 eV at most, and only a higher one for 25. It found one for 1 of the 2 that had none.", "In 14 random cases with no spin in the narrower cells, VASP's r²SCAN+rVV10 gave the saddles' heights over their two ends within 0.008 eV of this program's on average (1.0% of their mean size), and 0.04 eV at worst."], "outcome": "The top is a saddle that was converged on DFT's forces, with a negative curvature along its mode. DFT relaxations from its two sides gave the structures before and after it. Those could stop at 0.05 eV/Å, so either may be a shelf and no true minimum.", "top_above_the_reactants_eV": {"covered": {"rev-vdW-DF2": 0.69, "r²SCAN+rVV10": 0.75, "optB88-vdW": 0.61, "RPBE": 0.66, "range": "0.14 eV, 21% of their mean size (0.14 eV without RPBE)"}, "clean": {"rev-vdW-DF2": 0.02, "r²SCAN+rVV10": 0.0, "optB88-vdW": 0.01, "RPBE": -0.01}}, "top_above_the_free_molecule_eV": {"covered": {"rev-vdW-DF2": -1.49, "r²SCAN+rVV10": -2.13, "optB88-vdW": -1.37, "RPBE": 1.54, "range": "3.67 eV, 225% of their mean size (0.76 eV without RPBE)", "signs": "differ, but only by RPBE's"}, "clean": {"rev-vdW-DF2": -4.34, "r²SCAN+rVV10": -5.09, "optB88-vdW": -4.24, "RPBE": -1.99}}, "rise_of_the_top_from_the_clean_face_eV": {"rev-vdW-DF2": 2.85, "r²SCAN+rVV10": 2.96, "optB88-vdW": 2.86, "RPBE": 3.53, "range": "0.68 eV, 22% of their mean size (0.11 eV without RPBE)", "signs": "agree"}, "entrance": "PET-MAD pressed the molecule through the layer onto the slab and lifted it off in several ways, and DFT relaxed only the highest point of the lowest one or two, with the height of its centre held and springs that keep its bonds from stretching far, which can raise it. A point whose layer then moved by over 0.8 Å is passed over, so the easiest way in may be lower. It lay 2.8 Å from the slab, and at -0.60 eV against the free molecule in rev-vdW-DF2. So no clear barrier over the gas was seen, but the potential may hide one further in. The layer moved by up to 0.5 Å in that relaxation, so a point further in may lie higher.", "rates": {"about": "By transition-state theory, at kT/h over the highest in free energy of the top and the two sides, with no tunnelling, diffusion or count of equivalent paths. Where two fragments meet, a constant is per site, and is to be multiplied by both coverages. The adsorbate's atoms vibrate harmonically on a rigid slab, with imaginary modes and those under 50 cm⁻¹ raised to that, which understates the entropy of what is loosely bound. They leave out the layer's own vibrations and the entropy of its arrangements. The products apart have no energy here, so no rise to them is counted.", "°C": [200, 300, 400], "forward": {"rev-vdW-DF2_zero_point_change_to_the_top_eV": -0.02, "rev-vdW-DF2_prefactor_over_the_top_at_300_°C_per_s": "3.2e+12", "log10_rate_constant_per_s": {"rev-vdW-DF2": [5.3, 6.6, 7.5], "r²SCAN+rVV10": [4.7, 6.1, 7.1], "optB88-vdW": [6.3, 7.4, 8.2], "RPBE": [5.7, 6.9, 7.8], "range": [1.6, 1.3, 1.1], "range_without_RPBE": [1.6, 1.3, 1.1]}}, "from_the_gas": {"about": "Of an ideal gas that is trapped at every collision, and then either leaves or takes this step, on 15 sites a nm². It assumes a free way to where the path begins, which may be a ready hole in the layer, so the real chance may be orders of magnitude lower.", "collisions_per_site_and_s_at_10_Pa": [4300.0, 3900.0, 3600.0], "log10_chance_per_collision_if_the_way_in_is_free": {"rev-vdW-DF2": [0.0, 0.0, 0.0], "r²SCAN+rVV10": [0.0, 0.0, 0.0], "optB88-vdW": [0.0, 0.0, 0.0], "RPBE": [-23.5, -20.6, -18.5], "range": [23.5, 20.6, 18.5], "range_without_RPBE": [0.0, 0.0, 0.0]}}}, "in_rev-vdW-DF2": {"apart": {"Ir(acac)(CO)2*": "Ir to 5 Ir; C to 1 Ir (×2); O to 1 Ir; C to 2 Ir"}, "along_the_path": {"before": {"eV_against_the_top_on_the_structures_mesh": -0.33, "parting_Ir1–C18_Å": 2.04, "bonded": "Ir to 5 Ir; C to 1 Ir (×4); O to 1 Ir"}, "top": {"eV_against_the_top_on_the_structures_mesh": 0.0, "parting_Ir1–C18_Å": 2.69, "bonded": "Ir to 5 Ir; C to 1 Ir (×4); O to 1 Ir"}, "after": {"eV_against_the_top_on_the_structures_mesh": -0.01, "parting_Ir1–C18_Å": 3.03, "bonded": "Ir to 5 Ir; C to 1 Ir (×4); O to 1 Ir"}}, "at_the_top": {"bonds_to_the_slab_Å": {"Ir1–Ir(s)": [2.55, 2.62, 2.66, 2.67, 2.71], "C6–Ir(s)": [2.15], "O7–Ir(s)": [2.1], "C8–Ir(s)": [2.14], "C16–Ir(s)": [2.02], "C18–Ir(s)": [1.84]}, "own_bonds_Å": {"C2–C6": 1.51, "C6–O7": 1.34, "C6–C8": 1.51, "C8–C10": 1.5, "C10–C11": 1.5, "Ir1–O15": 2.12, "C10–O15": 1.25, "Ir1–C16": 2.01, "C16–O17": 1.19, "C18–O19": 1.18}, "bader_charge_e": -0.86, "bader_charges_e": {"Ir1": 0.34, "C2": 0.03, "C6": 0.54, "O7": -1.02, "C8": -0.11, "C10": 0.85, "C11": 0.0, "O15": -1.07, "C16": 0.75, "O17": -1.12, "C18": 0.88, "O19": -1.11}, "work_function_eV": {"the_layer_alone": 3.64, "with_it": 3.89}, "wavenumbers_cm-1": "86i 62 64 72 80 96 101 122 141 157 196 198 206 219 222 241 270 296 367 386 421 435 440 485 491 498 535 572 620 650 803 851 921 943 972 993 1002 1117 1187 1227 1294 1332 1336 1406 1417 1418 1420 1540 1743 1881 2882 2905 2942 2980 3006 3030 3054", "to_the_nearest_spectators_Å": ["O7–H(l) 1.95", "H3–H(l) 2.36", "H4–H(l) 2.72"], "structure_Å": "Ir1 0.00 0.00 0.57; C2 -4.00 3.52 2.85; H3 -4.43 4.51 2.65; H4 -4.77 2.76 2.69; H5 -3.71 3.48 3.92; C6 -2.79 3.29 1.98; O7 -2.01 4.35 1.70; C8 -2.08 1.96 2.03; H9 -2.61 1.24 2.69; C10 -0.69 2.06 2.58; C11 -0.42 2.94 3.77; H12 -1.04 2.59 4.62; H13 0.64 2.89 4.05; H14 -0.71 3.98 3.57; O15 0.28 1.39 2.15; C16 -1.23 -1.04 1.76; O17 -1.49 -1.22 2.91; C18 1.99 -1.43 1.67; O19 2.00 -1.36 2.85; Ir(s) 0.26 -1.11 -1.71; Ir(s) -0.26 1.55 -1.64; Ir(s) 2.16 0.71 -0.84; Ir(s) -2.35 1.15 0.06; Ir(s) -1.93 -1.66 -0.03; Ir(s) -2.98 3.81 -0.09; Ir(s) 2.46 -1.85 -0.05; H(l) -0.21 4.33 0.97; H(l) -5.92 5.99 1.56; H(l) -6.86 3.12 0.98"}}, "notes": ["In RPBE the reactant lies above the free molecule at this structure, so barriers and rates from that state mean little there."], "doubts": ["Some of these results are doubtful; see the notes after them."], "notes_on_the_results": {"doubts": ["On PET-MAD 10 of 56 starts of Ir(acac)(CO)2* broke up, so it may split where it reaches the slab, as most of those starts put it in a ready hole in the layer. Its state is only the lowest that stayed whole.", "The top, with the layer, moves an atom of the slab by about 1.0 Å, so it doesn't simply lie on the face as that was cut."]}, "run_times": ["a search for a fragment's layers with the learned potential PET-MAD (200 atoms): 4,865 s on 16 vCPUs (AMD EPYC).", "anneals by molecular dynamics, and relaxations with a learned potential, and not DFT (148 atoms): 34 s on one shared H100.", "relaxations with a learned potential, and not DFT (148 atoms): 1 s on one shared H100.", "rev-vdW-DF2 relaxation of a slab in our DFT code, 5 runs (148 atoms): 334 to 1,111 s each on 16 vCPUs (AMD EPYC, Intel Xeon).", "rev-vdW-DF2 single point on a slab in our DFT code, with a search for lower electronic states, 4 runs (148 to 167 atoms): 205 to 1,655 s each on 16 vCPUs (AMD EPYC, Intel Xeon).", "a search for a fragment's poses with the learned potential PET-MAD (139 atoms): 2,344 s on 16 vCPUs (Intel Xeon).", "a search for a step's saddles with the learned potential PET-MAD, 3 runs (139 to 167 atoms): 1,364 to 3,927 s each on 16 vCPUs (AMD EPYC, Intel Xeon).", "a search for a fragment's poses among spectators with the learned potential PET-MAD (167 atoms): 2,755 s on 16 vCPUs (AMD EPYC).", "rev-vdW-DF2 search for a saddle and its ends in our DFT code, with the learned potential PET-MAD choosing the steps, 3 runs (167 atoms): 2,811 to 16,673 s each on 16 vCPUs (AMD EPYC, Intel Xeon).", "r²SCAN+rVV10 single point on a slab in our DFT code, with a search for lower electronic states, 2 runs (148 to 167 atoms): 312 to 326 s each on 16 vCPUs (AMD EPYC).", "optB88-vdW single point on a slab in our DFT code, with a search for lower electronic states, 2 runs (148 to 167 atoms): 103 to 159 s each on 16 vCPUs (AMD EPYC, Intel Xeon).", "RPBE single point on a slab in our DFT code, with a search for lower electronic states, 2 runs (148 to 167 atoms): 74 to 213 s each on 16 vCPUs (AMD EPYC, Intel Xeon).", "rev-vdW-DF2 force constants of an adsorbate by finite differences in our DFT code, 4 runs (167 atoms): 1,984 to 4,715 s each on 16 vCPUs (Intel Xeon)."]}